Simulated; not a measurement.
{"formula": "NiCrO3", "space_group": "P-1", "property": "relaxed structure and formation energy", "method": {"name": "r²SCAN+U (U = 2.4 eV on Ni and 1 eV on Cr)", "program": "dft", "known_error": "On oxides and halides with a U in our tests, it missed measured formation enthalpies by 0.03 eV per atom and volumes by 1% on average. Its competing phases and elements may have used any of our builds. Put on one zero, their energies agreed within 0.13 meV per atom in nine of ten, but about one magnetic run in fifty ended in another state."}, "notes": ["A learned potential took the relaxation's first steps, and DFT finished it. No distortion of lower symmetry was looked for, except any that an order of spins or orbitals brings, so the crystal may be unstable against one.", "The hull is built from a list of measured and predicted phases of these elements, in the same method. Most of those were relaxed by a learned potential and then loosely by DFT, which in a few left the potential's cell as it was.", "The energies of the metals with a U, and of O₂, F₂ and Cl₂, each have a shift that is fitted to measured formation enthalpies.", "A label such as O1 counts that element's sites, in the structure's order.", "The formation energy is relative to Ni's fitted energy, Cr's fitted energy and O₂'s fitted energy.", "Its gap is called direct or indirect in the zone of the magnetic cell, which is twice as large as the crystal's primitive cell and folds its bands.", "In our tests on oxides, the gap in r²SCAN with a U missed measured ones by 0.5 eV on average, and was about as often too wide as too narrow.", "r²SCAN+U can choose the wrong magnetic order, or give one to a crystal that really has none.", "With a U, an order of the d orbitals can distort a crystal far more than it really does."], "caution": "Some of these results are doubtful; see the notes after them.", "structure": {"cell": {"a": 4.885, "b": 4.925, "c": 5.286, "alpha": 91.77, "beta": 115.54, "gamma": 118.78}, "sites": [["Ni", "2i", 0.2043, 0.3487, 0.0562], ["Cr", "2i", 0.2006, 0.8385, 0.548], ["O", "2i", 0.0094, 0.9499, 0.7363], ["O", "2i", 0.2963, 0.5664, 0.7317], ["O", "2i", 0.3168, 0.7725, 0.2602]], "relaxed_in": "r²SCAN+U (U = 2.4 eV on Ni and 1 eV on Cr)", "before_relaxation": {"source": "a calculated one from the Open Quantum Materials Database", "space_group": "R-3", "cell": {"a": 4.974, "c": 13.52}, "sites": [["Ni", "6c", 0, 0, 0.1486], ["Cr", "6c", 0, 0, 0.3484], ["O", "18f", 0.0103, 0.3101, 0.2521]]}}, "values": {"formation_energy_eV_per_atom": -1.705, "energy_above_hull_meV_per_atom": 41, "band_gap_eV": 0.7, "gap_is_direct": false, "least_direct_gap_eV": 0.8, "density_g_per_cm3": 5.5, "volume_Å3_per_atom": 9.59, "magnetic_order": "antiferromagnetic", "kind_of_order_is_decided_in_this_method": false, "net_moment_μB_per_formula_unit": 0.0, "dimensions_of_bonding": 3, "is_polar": false, "nearest_neighbours_Å": {"Cr–O": 1.8, "Ni–O": 2.0}, "neighbours": {"Ni": "6 O at 2.00 to 2.15 Å [NiO₆ octahedron, angles 76 to 102°]", "Cr": "6 O at 1.80 to 2.05 Å [CrO₆ octahedron, uneven bonds, angles 80 to 102°]", "O1": "2 Cr at 1.85 and 2.05 Å and 2 Ni at 2.02 and 2.06 Å", "O2": "2 Cr at 1.80 and 2.03 Å and 2 Ni at 2.00 and 2.15 Å", "O3": "2 Cr at 1.91 and 1.93 Å and 2 Ni at 2.02 and 2.11 Å"}, "shortest_distances_of_other_pairs_Å": {"Ni–Cr": 2.75, "Cr–Cr": 2.82, "Ni–Ni": 2.88}, "lowest_mixture_of_other_formulas": [{"formula": "NiCrO4", "space_group": "Cmcm", "share_of_atoms": 0.4, "formation_energy_eV_per_atom": -1.564, "structure_is_from": "the Materials Project"}, {"formula": "Cr2O3", "space_group": "R-3c", "share_of_atoms": 0.333, "formation_energy_eV_per_atom": -2.375, "structure_is_from": "the Materials Project"}, {"formula": "NiO", "space_group": "Fm-3m", "share_of_atoms": 0.267, "formation_energy_eV_per_atom": -1.234, "structure_is_from": "the Materials Project"}], "energy_above_that_mixture_meV_per_atom": 41}, "notes_on_the_results": {"notes": ["The crystal's relaxation began in space group R-3 with 10 atoms in the primitive cell, and didn't keep that symmetry.", "Through its 6 O, Ni shares a face with 1 Cr, edges with 3 Ni, and corners with 9 Cr. Through its 6 O, Cr shares a face with 1 Ni, edges with 3 Cr, and corners with 9 Ni.", "Another structure of this formula, one built by analogy with a form of NiMnO₃, in space group P-1 too but with its atoms arranged differently, lies 6 meV per atom above the crystal.", "The magnetic order is undecided, since the states that were compared may fill their orbitals differently.", "Against the structure on which the magnetic orders were first compared, the lowest one's relaxation strains the crystal by up to 2.6% and shifts atoms by up to 0.07 Å.", "Occupations of the d shells' natural orbitals, out of 1 for each spin, with U = 1 eV on Cr and 2.4 eV on Ni: Ni, majority 1.00 × 3, 0.99, 0.98 and minority 0.99 × 3, 0.17, 0.15; Cr, majority 0.97 × 2, 0.44, 0.40, 0.35 and minority 0.33, 0.30, 0.19, 0.14 × 2.", "The electrons with a U may settle in several states, and this is the lowest that a search found in this cell. The orbitals with a U have less symmetry than the starting structure, and the atoms were free to follow."]}, "run_times": {"relaxation_and_ground_state": ["The learned potential PET-OMat, first guess at the structure, which DFT may not use (10 atoms): 8 s on 4 vCPUs (AMD EPYC).", "r²SCAN+U single point, 21 runs: from 13 s (10 atoms, 100 k-points, spin-polarised) to 42 s (10 atoms, 6×6×6 k-mesh, spin-polarised, light settings) on 4 vCPUs (Intel Xeon), summing to 8.8 min.", "r²SCAN+U single point, 21 runs (spin-polarised): from 6 s (20 atoms, 108 k-points, light settings) to 81 s (20 atoms, 256 k-points) on 16 vCPUs, summing to 8.4 min.", "r²SCAN+U search for the lowest filling of the orbitals, 3 runs (spin-polarised, light settings): from 16 s (20 atoms, 18 k-points) to 1.8 min (10 atoms, 3×3×3 k-mesh) on 4 vCPUs (Intel Xeon), summing to 3.2 min.", "r²SCAN+U relaxation, 7 runs (spin-polarised): from 19 s (10 atoms, 6×6×6 k-mesh, 7 steps) to 79 s (20 atoms, 108 k-points, 10 steps) on 16 vCPUs (Intel Xeon), summing to 5.8 min.", "r²SCAN+U single point with band energies, 3 runs (20 atoms, 256 k-points, spin-polarised): from 31 s (bands at 30 k-points) to 76 s (bands at 359 k-points) on 16 vCPUs (Intel Xeon), summing to 2.6 min.", "Together these used 5.3 vCPU-hours."]}}